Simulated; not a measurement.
{"step": "HI* → H* + I*", "covered_by": "acac*, 4 in the cell, or 2.3 a nm²", "abbreviations": {"acac": "acetylacetonate, C5H7O2"}, "face": "Mo(110)", "about": "Part of a network of reactions for the thermal atomic layer deposition of Mo on itself. The slab was cut from the crystal at rev-vdW-DF2's lattice (a = 3.149 Å), and is 6.7 Å thick, with its lowest 50% of atoms held. In rev-vdW-DF2's tests of this slab with Cl, CO and an adatom, a finer k-mesh than the energies' moved an energy of adsorption by up to 0.03 eV (1.5%), a wider cell (where the site was the same) by 0.02 eV (0.8%), and more held layers by 0.02 eV (0.9%), where the percentages are of those energies' mean size. ", "method": "Plane-wave PAW DFT in our DFT code. rev-vdW-DF2 made the structures and vibrations, from starts that learned potentials proposed, and r²SCAN+rVV10, optB88-vdW and RPBE are single points on those structures. optB88-vdW is close kin to rev-vdW-DF2, so their agreement shows little. RPBE has no dispersion, so it binds large fragments too weakly, to the slab and to each other. A star marks what is adsorbed. Energies are electronic, with no zero-point energy unless they say so. PET-MAD ran with D3 dispersion. The slab is Mo100, with its lowest 50 atoms held, in a cell of 1.75 nm² by 25 Å, with a dipole correction. Its k-mesh is 2×2 shifted for structures and 3×3 for energies, which are extrapolated from a Gaussian smearing of 0.2 eV. Each energy had a search for lower electronic states. rev-vdW-DF2's also tested for a magnet, and the other methods have spin only where it found one. In a bond or a structure the slab's atoms are marked (s) and the layer's (l), and z is from the slab's highest atom under the layer alone. Atoms count as bonded within 1.22 times the sum of their covalent radii plus 0.1 Å, and hollows of different stacking aren't told apart. Wavenumbers are with the slab held still, so by the reduced mass the stretch of a bond to one of its atoms is too low, by up to about half where that atom is much the lighter. The layer is held still too, so the stretch of a heavy atom's bond to one of its light atoms can be several times too low. The layer's copies are spectators, and whatever the equation names is added to them. Every structure has that same count, which stay whole on the slab but are arranged anew, and its energy is taken against the layer alone, as its own search arranged it, which needn't be the lowest way. What is added can squeeze the spectators into the rest of a small cell, which can cost more than on a wide face at this coverage. Only a metal atom that is added, bare or in a complex, may bond to spectators, and not if one of its ligands is their like. Any other bond to one counts as another species, and so as another step. Whether such a layer would form, or last at a process's temperature, isn't tested here. Each reactant and product is at its lowest found, in a cell of its own with the whole layer.", "the_layer_alone_in_rev-vdW-DF2": {"copies_by_their_bonds": {"C to 1 Mo (×2); C to 2 Mo; O to 2 Mo (×2)": 3, "C to 2 Mo (×3); O to 2 Mo; O to 3 Mo": 1}}, "search": "The learned potential PET-MAD began 18 scans and 40 guesses with the bonds half made, tried tops in 112 further arrangements of the spectators, and refined the lowest. DFT tried 3 of its lowest paths, and a lower one may exist. Moves between sites, of the spectators too, are taken to be faster than the step.", "known_errors": ["Against 15 barriers of small molecules on Ru, Rh, Ir and NiAl, derived from measurements (three are those of functionals that match molecular beams, one of them RPBE), the mean absolute error was 0.41 eV (46% of the mean size) in rev-vdW-DF2, 0.50 (55%) in r²SCAN+rVV10, 0.35 (39%) in optB88-vdW and 0.16 (18%) in RPBE. On average rev-vdW-DF2 put the 7 from the gas 0.56 eV (77%) too low, the 5 splittings on the surface 0.29 eV (31%) too low and the 3 recombinations 0.28 eV (22%) too high. In rev-vdW-DF2, 29 differences between them of over 0.2 eV (0.87 on average) were 58% off, and 86% had the right sign. So rev-vdW-DF2 missed our pass mark (0.2 eV and 25%, with differences under 50% off and 85% right in sign). RPBE met it. Trends between faces are barely tested. No measured case had a halogen, a precursor or a large ligand, or was on Mo or a silicide.", "That check is of clean faces. Among spectators only two values were checked, water's binding among O on Ru and CO's barrier to burning among O on Rh (with 0.44 of a layer, against the measured 0.5), and the mean absolute error was 0.18 eV (20% of the mean size) in rev-vdW-DF2, 0.33 (37%) in r²SCAN+rVV10, 0.18 (21%) in optB88-vdW and 0.27 (30%) in RPBE. These are too few for a pass.", "A lower arrangement may exist. A fragment that is no step's reactant has seldom had such a start.", "Of 161 random states and tops on covered faces, a search twice as long from another seed found one lower by over 0.1 eV for 29 (18%), by 1.12 eV at most, and only a higher one for 25. It found one for 1 of the 2 that had none.", "In 14 random cases with no spin in the narrower cells, VASP's r²SCAN+rVV10 gave the saddles' heights over their two ends within 0.008 eV of this program's on average (1.0% of their mean size), and 0.04 eV at worst."], "outcome": "The top is a saddle that was converged on DFT's forces, with a negative curvature along its mode. DFT relaxations from its two sides gave the structures before and after it. Those could stop at 0.05 eV/Å, so either may be a shelf and no true minimum. The saddle's mode hardly changes the reacting I–H distance, so it's mainly another motion, such as a turn, a slide or an approach to the slab.", "top_above_the_reactants_eV": {"covered": {"r²SCAN+rVV10": 0.35, "optB88-vdW": 0.58, "RPBE": 0.54}, "clean": {"rev-vdW-DF2": 0.02, "r²SCAN+rVV10": 0.01, "optB88-vdW": 0.03, "RPBE": 0.04}}, "top_above_the_free_molecule_eV": {"covered": {"r²SCAN+rVV10": -0.17, "optB88-vdW": 0.07, "RPBE": 0.89, "signs": "differ"}, "clean": {"rev-vdW-DF2": -0.89, "r²SCAN+rVV10": -0.99, "optB88-vdW": -0.86, "RPBE": -0.27}}, "top_above_the_products_eV": {"covered": {"rev-vdW-DF2": 3.08, "r²SCAN+rVV10": 3.39, "optB88-vdW": 3.16, "RPBE": 2.95, "range": "0.44 eV, 14% of their mean size (0.31 eV without RPBE)"}, "clean": {"rev-vdW-DF2": 2.46, "r²SCAN+rVV10": 2.68, "optB88-vdW": 2.46, "RPBE": 2.41}}, "reaction_energy_eV": {"covered": {"rev-vdW-DF2": -2.65, "r²SCAN+rVV10": -3.04, "optB88-vdW": -2.57, "RPBE": -2.41, "range": "0.63 eV, 24% of their mean size (0.47 eV without RPBE)", "signs": "agree"}, "clean": {"rev-vdW-DF2": -2.44, "r²SCAN+rVV10": -2.66, "optB88-vdW": -2.44, "RPBE": -2.37}}, "rise_of_the_top_from_the_clean_face_eV": {"r²SCAN+rVV10": 0.82, "optB88-vdW": 0.94, "RPBE": 1.16, "signs": "agree"}, "rates": {"about": "By transition-state theory, at kT/h over the highest in free energy of the top and the two sides, with no tunnelling, diffusion or count of equivalent paths. Where two fragments meet, a constant is per site, and is to be multiplied by both coverages. The adsorbate's atoms vibrate harmonically on a rigid slab, with imaginary modes and those under 50 cm⁻¹ raised to that, which understates the entropy of what is loosely bound. They leave out the layer's own vibrations and the entropy of its arrangements.", "°C": [200, 300, 400], "forward": {"rev-vdW-DF2_zero_point_change_to_the_top_eV": -0.02, "rev-vdW-DF2_prefactor_over_the_top_at_300_°C_per_s": "5.1e+12", "log10_rate_constant_per_s": {"rev-vdW-DF2": [8.3, 9.1, 9.7], "r²SCAN+rVV10": [9.2, 9.8, 10.3], "optB88-vdW": [6.7, 7.8, 8.5], "RPBE": [7.2, 8.2, 8.9], "range": [2.5, 2.0, 1.8], "range_without_RPBE": [2.5, 2.0, 1.8]}}, "backward": {"rev-vdW-DF2_zero_point_change_to_the_top_eV": -0.06, "rev-vdW-DF2_prefactor_over_the_top_at_300_°C_per_s": "2.3e+13", "log10_rate_constant_per_s": {"rev-vdW-DF2": [-18.9, -13.2, -9.2], "r²SCAN+rVV10": [-22.1, -15.9, -11.5], "optB88-vdW": [-19.7, -13.9, -9.7], "RPBE": [-17.5, -12.1, -8.2], "range": [4.6, 3.8, 3.3], "range_without_RPBE": [3.2, 2.7, 2.3]}}, "from_the_gas": {"about": "Of an ideal gas that is trapped at every collision, and then either leaves or takes this step, on 15 sites a nm². It assumes a free way to where the path begins, which may be a ready hole in the layer, so the real chance may be orders of magnitude lower.", "collisions_per_site_and_s_at_10_Pa": [7100.0, 6500.0, 6000.0], "log10_chance_per_collision_if_the_way_in_is_free": {"rev-vdW-DF2": [-1.8, -1.8, -1.8], "r²SCAN+rVV10": [-0.6, -0.8, -0.9], "optB88-vdW": [-3.1, -2.8, -2.7], "RPBE": [-11.8, -10.1, -8.8], "range": [11.2, 9.3, 7.9], "range_without_RPBE": [2.5, 2.0, 1.8]}}}, "in_rev-vdW-DF2": {"apart": {"HI*": "I to 1 Mo", "H*": "H to 3 Mo", "I*": "I to 3 Mo"}, "along_the_path": {"before": {"eV_against_the_top_on_the_structures_mesh": -0.23, "parting_I1–H2_Å": 1.73, "bonded": "I to 1 Mo"}, "top": {"eV_against_the_top_on_the_structures_mesh": 0.0, "parting_I1–H2_Å": 1.7, "bonded": "I to 1 Mo"}, "after": {"eV_against_the_top_on_the_structures_mesh": -2.48, "parting_I1–H2_Å": 3.28, "bonded": "I to 2 Mo; H to 3 Mo"}}, "at_the_top": {"bonds_to_the_slab_Å": {"I1–Mo(s)": [2.86]}, "own_bonds_Å": {"I1–H2": 1.7}, "bader_charge_e": -0.05, "bader_charges_e": {"I1": 0.02, "H2": -0.07}, "work_function_eV": {"the_layer_alone": 3.74, "with_it": 3.64}, "wavenumbers_cm-1": "522i 38 69 75 362 1538", "to_the_nearest_spectators_Å": ["H2–H(l) 2.12", "I1–H(l) 2.63", "I1–H(l) 2.76"], "structure_Å": "I1 0.00 0.00 2.73; H2 -1.59 -0.62 2.67; Mo(s) 0.17 -0.45 -0.09; H(l) -3.57 0.01 3.07; H(l) -0.31 -2.61 2.63; H(l) 1.19 2.39 2.02"}}, "notes": ["Some of the clean face's values are from a cell of another width.", "On the clean face, the saddle's mode hardly changes the reacting I–H distance, so it's mainly another motion, such as a turn, a slide or an approach to the slab.", "In RPBE the reactant lies above the free molecule at this structure, so barriers and rates from that state mean little there."], "doubts": ["The barrier to getting through the layer from the gas has no estimate here, and may be what limits this step.", "Some of these results are doubtful; see the notes after them."], "notes_on_the_results": {"doubts": ["In rev-vdW-DF2 1 of 5 starts of HI* on the clean face didn't stay as they were. The lowest of those became H* + I*, 2.49 eV below the given state, which may be short-lived."]}, "run_times": ["a search for a fragment's layers with the learned potential PET-MAD (212 atoms): 4,289 s on 16 vCPUs (AMD EPYC).", "anneals by molecular dynamics, and relaxations with a learned potential, and not DFT (156 atoms): 136 s on one shared H100.", "relaxations with a learned potential, and not DFT (156 atoms): 3 s on one shared H100.", "rev-vdW-DF2 relaxation of a slab in our DFT code, 4 runs (156 atoms): 498 to 811 s each on 16 vCPUs (AMD EPYC).", "a run of our DFT code that needed more memory, 3 runs (156 to 158 atoms): 247 to 345 s each on 16 vCPUs (AMD EPYC).", "rev-vdW-DF2 single point on a slab in our DFT code, with a search for lower electronic states, 3 runs (156 to 158 atoms): 372 to 485 s each on 32 vCPUs (AMD EPYC).", "a search for a fragment's poses with the learned potential PET-MAD (102 atoms): 227 s on 16 vCPUs (Intel Xeon).", "a search for a step's saddles with the learned potential PET-MAD, 2 runs (102 to 158 atoms): 1,050 to 4,137 s each on 16 vCPUs (AMD EPYC, Intel Xeon).", "a search for a fragment's poses among spectators with the learned potential PET-MAD (158 atoms): 1,394 s on 16 vCPUs (Intel Xeon).", "rev-vdW-DF2 search for a saddle and its ends in our DFT code, with the learned potential PET-MAD choosing the steps (158 atoms): 2,426 s on 16 vCPUs (AMD EPYC).", "r²SCAN+rVV10 single point on a slab in our DFT code, with a search for lower electronic states, 2 runs (156 to 158 atoms): 420 to 577 s each on 16 vCPUs (AMD EPYC, Intel Xeon).", "optB88-vdW single point on a slab in our DFT code, with a search for lower electronic states, 2 runs (156 to 158 atoms): 179 to 241 s each on 16 vCPUs (AMD EPYC, Intel Xeon).", "RPBE single point on a slab in our DFT code, with a search for lower electronic states, 2 runs (156 to 158 atoms): 100 to 149 s each on 16 vCPUs (AMD EPYC).", "rev-vdW-DF2 single point on a slab in our DFT code, with a search for lower electronic states (156 atoms): 78 s on 16 vCPUs (AMD EPYC).", "rev-vdW-DF2 force constants of an adsorbate by finite differences in our DFT code (158 atoms): 414 s on 16 vCPUs (AMD EPYC)."]}